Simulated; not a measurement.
{"formula": "Ta2NbPt", "space_group": "P4_2/mmc", "property": "orbital make-up of the electronic states", "method": {"name": "r²SCAN, with Löwdin's projections of the states", "program": "our DFT code", "known_error": "In our tests on 61 crystals, our DFT code and VASP agreed within 0.05 eV on a centre and 1 point on a share nine times in ten, but another choice of orbitals often changes a share by 10 to 60% of itself, and typically moves a centre by 0.1 eV, or by 0.3 for an early metal's d and 0.7 for a metal's p."}, "notes": ["Our DFT code projects the states on free atoms' orbitals, made orthogonal by Löwdin's method, and our own script averages over energy, so counts and shares are approximate.", "A shell's centre is the mean energy of the middle 80% of its filled states, over all its element's atoms, and its marks are the means around their 10% and 90% points. Its count includes its share of the bonds, so a formally empty shell has one too.", "Energies are from the Fermi level, and states are counted down to −12 eV, or −17 for Ta 5d and Nb 4d. A shell may have gaps between its marks, so its centre is a mean and needn't be a level. Weight in a distant band can pull a mark far out, and the centre too.", "Densities of states are of both spins, and are converged to about 5%, except beside narrow peaks and in dips. Those at the Fermi level are averaged over about 0.1 eV, so beside a steep edge they take in its tail.", "The rest of the states lies in shells that aren't named, such as most elements' outer s, or in no orbital, as between the atoms. Most metals' empty p shells aren't projected on, so their neighbours' counts and shares take in part of that weight.", "These states are calculated without spin–orbit coupling, which would split Pt 5d and Ta 5d."], "values": {"filled_shells": {"Ta 5d": {"electrons_per_atom": 4.0, "centre_eV": -2.61, "lower_mark_eV": -5.5, "upper_mark_eV": -0.7}, "Nb 4d": {"electrons_per_atom": 4.3, "centre_eV": -2.52, "lower_mark_eV": -5.4, "upper_mark_eV": -0.6}, "Pt 5d": {"electrons_per_atom": 8.7, "centre_eV": -4.62, "lower_mark_eV": -5.6, "upper_mark_eV": -2.4}}, "states_at_the_fermi_level_per_eV_per_atom": 1.19, "mean_states_per_eV_per_atom_in_ranges_from_the_fermi_level": {"−1.5 to 0 eV": 0.68, "−0.3 to 0 eV": 0.68, "0 to 0.3 eV": 1.43, "0 to 1.5 eV": 0.83}, "shares_at_the_fermi_level_percent": {"Ta 5d": 49, "Nb 4d": 30, "Pt 5d": 13, "the rest": 8}, "states_at_the_fermi_level_per_eV_per_atom_of_its_element": {"Ta 5d": 1.15, "Nb 4d": 1.44, "Pt 5d": 0.62}}, "structure": {"cell": {"a": 5.19, "c": 5.118}, "sites": [["Ta", "4j", 0.2484, 0, 0], ["Nb", "2f", 0.5, 0.5, 0.25], ["Pt", "2c", 0, 0.5, 0]], "relaxed_in": "r²SCAN", "starting_structure": "a calculated one from the Open Quantum Materials Database"}, "ground_state": {"method": "r²SCAN", "program": "our DFT code", "energy_above_hull_meV_per_atom": 0, "magnetic_order": "none"}, "notes_on_the_results": {"notes": ["Within 1.5 eV of the Fermi level the density of states, per eV and atom and averaged over about 0.1 eV, is highest (1.53) at +0.10 eV. It stays above half of that from −0.13 to +0.88 eV. Within 1.5 eV of the Fermi level it is lowest (0.30) at +1.40 eV."]}, "run_times": {"this_property": ["Our DFT code, r²SCAN single point with density of states (8 atoms, 7×7×7 k-mesh, 13×13×13 k-mesh for the density of states): 13 s on 16 vCPUs (AMD EPYC)."]}}